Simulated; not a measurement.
{"formula": "CsLiZnPo2", "space_group": "I-4m2", "property": "effective masses", "method": {"name": "r²SCAN+rVV10 without spin–orbit coupling or phonons, as the bare bands' conductivity masses, averaged over each edge's carriers at 300 K", "program": "The DFT code and BoltzTraP2 26.3.1", "known_error": "In our tests on two lead chalcogenides, of whose gaps spin–orbit coupling takes much, masses without it were about four times the measured ones or more."}, "notes": ["A carrier's mass is the harmonic mean over directions.", "The distance to the next band is the least at one k-point, among the states within 0.1 eV of the edge.", "Spin–orbit coupling splits a degenerate valence top, and can make the holes' density-of-states mass lighter.", "The remaining notes are on the crystal's structure and ground state.", "Nearly all the compounds of Po from which the hull is built are copies of like elements' compounds, so a missing competing phase is likelier than usual.", "The ground state's two gaps alone don't show whether spin–orbit coupling has inverted the bands.", "Without spin–orbit coupling, the gap in r²SCAN+rVV10 of a compound of Pb, Bi or Po can be far wider than the real one, as it is in PbTe and Bi₂Te₃.", "With spin–orbit coupling a gap in r²SCAN+rVV10 is usually too narrow, unless the bands are inverted, so it needn't be nearer the real one than the gap without."], "caution": "Some of these results are doubtful; see the notes after them.", "structure": {"cell": {"a": 4.572, "c": 15.733}, "sites": [["Cs", "2a", 0, 0, 0], ["Li", "2c", 0, 0.5, 0.25], ["Zn", "2d", 0, 0.5, 0.75], ["Po", "4e", 0, 0, 0.3544]], "relaxed_in": "r²SCAN+rVV10", "starting_structure": "a guess, made by putting other elements into another crystal's structure, with its cell estimated from like compounds, by learned potentials and a fit to DFT's volumes"}, "values": {"electron_mass_mₑ": 0.14, "electron_density_of_states_mass_mₑ": 0.13, "effective_density_of_conduction_states_at_300_K_per_cm3": 1.2e+18, "conduction_bottom_at": "Γ", "distance_to_the_next_conduction_band_eV": 1.45, "hole_mass_mₑ": 0.88, "hole_masses_by_direction_mₑ": {"in the ab plane": 0.63, "along c": 4.2}, "hole_density_of_states_mass_mₑ": 2.4, "effective_density_of_valence_states_at_300_K_per_cm3": 9.5e+19, "valence_top_at": "Γ", "distance_to_the_next_valence_band_eV": 0.0}, "ground_state": {"method": "r²SCAN+rVV10", "program": "dft", "energy_above_hull_meV_per_atom": 0, "magnetic_order": "none"}, "notes_on_the_results": {"notes": ["Spin–orbit coupling, which is left out, takes much of HSE06's gap, so the real masses may be far from these, and even several times lighter.", "Two bands meet at the valence top, to within 5 meV."]}, "run_times": {"this_property": ["r²SCAN+rVV10 single point with band energies, 4 runs (5 atoms, 75 k-points): from 24 s (bands at 1 k-point) to 58 s (bands at 163 k-points) on 4 vCPUs (Intel Xeon), summing to 2.8 min.", "r²SCAN+rVV10 single point with band energies, 3 runs (5 atoms, 75 k-points): from 12 s (bands at 251 k-points) to 32 s (bands at 320 k-points) on 16 vCPUs, summing to 59 s.", "BoltzTraP2, band interpolation and Boltzmann transport (5 atoms, 4 bands, 604 irreducible k-points): 21 s on 4 vCPUs (AMD EPYC).", "Together these used 28 vCPU-minutes."]}}